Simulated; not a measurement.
{"material": "amorphous SiO₂/largely crystalline HfO₂ with an oxide layer of 75% Ti and 25% Yb", "family": "dipole layers between amorphous silica and largely crystalline hafnia", "design": {"dopant": "Ti", "codopant": "Yb", "share": 25}, "added_cations_1e14_per_cm2": {"Ti": 5.44, "Yb": 1.81}, "method": "Learned potentials made this structure. NEP89 quenched the two films, and PET-MAD relaxed them, and then, with every mass set to 25 u, melted the middle of the stack at 5000 K, held it at 3200 K for 4.5 ps, cooled it to 1400 K in 9 ps and then to 100 K, and relaxed it. r²SCAN in VASP at 420 eV (PAW, Γ point, dipole correction) then relaxed it for up to 12 steps, towards 0.12 eV/Å. Atoms tagged 0 stayed where the potentials put them, and those tagged 2 moved as one body. A threshold shift is the vacuum step of a blank, which is the same stack with a layer of HfO₂, less this stack's. The learned potential is poor for open 4f shells, so it melted Lu in place of Yb, and only the DFT relaxation tells the two apart. There Yb is trivalent, with its 4f electrons held in the core, so their levels are left out of the gap. Our DFT code has no PAW file of Eu, Gd or Yb with 4f in the core, so VASP calculated these cells. The undoped ones are our DFT code's.", "check_against_measurements": "This method missed its check: for six elements, differences between mean shifts were 0.32 V off, where 0.25 was allowed and predicting no change gives 0.44. That supports a large change's direction, and not its size. The other quantities are unchecked. Measured with Ti alone, in other stacks: about +0.25 V for 1 nm of its oxide (Maeng et al., Applied Physics Letters 96, 082905, 2010). No measured shift was compared for Yb.", "limits": "There is no silicon channel, gate metal or fixed charge, and the layer was put at the interface by hand. The potentials have no explicit long-range electrostatics. PET-MAD's energies favour large dipoles more than r²SCAN's do, so it probably exaggerates differences between layers. The slab's free faces can set its gap. The melt's height is fixed by an assumed volume for each oxide, which the added thickness mostly repeats.", "note": "This is one small glass. Its step scatters from glass to glass by 0.6 to 1.2 V, depending on the layer, so only the mean of many is a prediction. A state's shares are of its weight inside VASP's PAW spheres, and another division would give other shares.", "zero_of_the_shifts": "The blank only adds HfO₂ to HfO₂, which should shift nothing, yet its vacuum step lies 0.26 ± 0.05 V from that of the stack with no layer, for an unknown cause. So the zero of these shifts is unsure by about that much, and those from the blank were mostly more negative than the measured ones. This layer's mean shift is negative from the blank and positive from the stack with no layer, so the calculation doesn't show which way it moves a threshold.", "threshold_shift_of_all_cells_V": {"mean": -0.087, "standard_error": 0.07, "cells": 126, "mean_from_the_stack_with_no_layer": 0.182}, "r2SCAN": {"vacuum_step_hafnia_less_silica_eV": -0.907, "slab_gap_eV": 3.022, "highest_filled_state_shares": {"O": 0.95, "Si": 0.0, "Hf": 0.05, "Ti": 0.0, "Yb": 0.0}, "lowest_empty_state_shares": {"O": 0.08, "Si": 0.0, "Hf": 0.04, "Ti": 0.86, "Yb": 0.02}, "threshold_shift_V": -0.638, "largest_force_left_eV_per_angstrom": 0.093, "dopants": {"Ti": {"effective_coordination_number": 4.28, "oxygen_bond_angstrom": 1.862, "share_of_its_oxygens_on_Si": 0.3, "share_of_its_oxygens_on_Hf": 0.57}, "Yb": {"effective_coordination_number": 5.6, "oxygen_bond_angstrom": 2.209, "share_of_its_oxygens_on_Si": 0.15, "share_of_its_oxygens_on_Hf": 0.85}}, "Si_O_Si_bridges": 41, "oxygens_on_one_Si": 14, "O_O_bonds": 0}, "structure_from_the_learned_potentials": {"cell_angstrom": [10.5, 10.5, 29.0], "elements": "O Si Si Si O O O Si O O O O O O O Si O O Si Si O O Si O O Si O O Si O Si O Si O Si O O O Si O O O O O Si Si O O O Si O O O O Si O O Si O O O O O Si O Si O Si Si Si O O O O O Hf O Hf O O Hf Hf Hf Hf Hf O O O Hf O O O O Hf O Hf O O O O O O O O O O O O O Hf O Hf Hf O Hf Hf O O O O Hf Hf O O O Hf O O Hf O Hf Hf Hf O O O Hf O O O O Hf O O O Ti Yb O O O O O O Ti O Ti Ti O Ti O O O O O Ti O Yb", "tags": "11101010011010101100010010001110100001111110111101101010100001010011101011112111111121212122222122121222122212212221111121112221112222112212212111111111111111111111111", "positions_angstrom": [[7.201, 6.591, 15.11], [6.911, 9.627, 10.454], [2.211, 7.321, 11.339], [6.634, 8.382, 7.472], [2.893, 0.323, 12.001], [3.826, 2.789, 8.787], [8.007, 0.338, 10.636], [9.465, 2.589, 8.24], [0.504, 2.255, 7.776], [10.04, 2.798, 14.954], [1.631, 6.935, 9.871], [0.215, 10.23, 7.734], [7.502, 8.506, 11.446], [9.564, 5.928, 6.053], [5.421, 10.11, 10.915], [0.152, 10.073, 6.098], [1.987, 3.949, 16.094], [7.33, 3.972, 11.053], [8.408, 1.641, 5.803], [4.251, 2.934, 7.247], [5.741, 6.997, 7.474], [3.801, 7.481, 11.433], [5.97, 5.375, 7.395], [7.142, 5.053, 6.331], [6.122, 6.346, 11.163], [5.689, 0.572, 6.065], [8.088, 7.968, 6.929], [10.138, 7.206, 8.363], [1.472, 10.366, 11.359], [2.496, 3.97, 13.535], [6.168, 4.894, 10.432], [8.391, 1.663, 7.438], [3.743, 3.209, 10.348], [6.766, 9.087, 8.914], [2.854, 0.858, 6.111], [1.548, 0.157, 5.439], [4.211, 0.313, 5.395], [1.426, 0.543, 9.893], [0.013, 6.777, 9.829], [8.51, 4.853, 16.788], [4.61, 4.522, 10.624], [1.548, 8.78, 11.669], [2.266, 3.589, 10.909], [4.683, 4.481, 6.948], [8.768, 7.135, 14.95], [5.048, 6.861, 12.274], [5.682, 8.026, 13.22], [9.456, 2.312, 9.934], [3.076, 2.492, 6.186], [8.681, 2.14, 14.255], [9.943, 5.288, 10.118], [6.43, 4.784, 8.831], [9.841, 7.752, 10.945], [9.149, 4.119, 7.843], [8.685, 7.619, 12.078], [2.651, 0.53, 7.721], [1.74, 6.042, 12.229], [9.586, 7.378, 6.83], [9.504, 0.503, 5.405], [8.792, 3.213, 5.404], [6.974, 1.133, 5.214], [4.538, 2.054, 11.126], [6.045, 9.573, 6.559], [4.499, 0.615, 11.811], [5.433, 1.809, 7.102], [8.686, 4.574, 6.35], [0.005, 0.463, 11.879], [9.183, 1.269, 11.235], [1.667, 4.378, 12.236], [1.196, 0.878, 8.355], [0.111, 3.946, 12.348], [10.424, 8.464, 5.932], [2.988, 5.612, 18.168], [5.156, 0.679, 13.29], [1.184, 2.634, 20.093], [8.222, 6.67, 18.105], [10.164, 1.297, 21.97], [6.69, 4.165, 16.234], [7.074, 0.09, 18.214], [3.622, 2.558, 18.108], [5.345, 1.445, 18.388], [3.376, 5.182, 14.852], [0.496, 1.376, 18.576], [6.559, 9.084, 19.575], [6.664, 5.076, 23.359], [6.64, 2.958, 17.852], [4.915, 9.028, 23.723], [4.635, 3.89, 15.814], [4.915, 7.66, 22.253], [1.648, 1.496, 17.02], [3.159, 3.826, 21.773], [6.664, 6.544, 21.964], [10.167, 3.826, 21.776], [10.163, 5.075, 23.362], [3.162, 1.297, 21.968], [8.078, 10.021, 16.515], [4.911, 3.779, 23.724], [1.416, 9.025, 23.725], [8.222, 7.95, 19.783], [10.163, 6.545, 21.969], [4.762, 10.339, 19.44], [1.416, 3.778, 23.736], [1.413, 0.968, 23.785], [8.414, 0.971, 23.784], [5.198, 2.567, 20.106], [8.41, 6.223, 23.782], [6.671, 3.824, 21.776], [4.915, 0.969, 23.778], [1.28, 5.222, 19.984], [4.914, 2.41, 22.252], [6.671, 9.073, 21.77], [10.42, 4.468, 16.156], [1.413, 7.66, 22.25], [1.412, 6.221, 23.783], [8.414, 7.662, 22.251], [10.022, 4.15, 19.74], [6.475, 7.957, 17.905], [9.77, 0.362, 17.291], [4.961, 5.167, 19.781], [10.393, 6.21, 17.927], [10.164, 10.322, 23.356], [3.014, 9.264, 19.692], [1.227, 9.217, 15.733], [1.638, 0.035, 19.409], [3.165, 6.546, 21.968], [6.666, 10.325, 23.355], [10.166, 9.074, 21.769], [8.458, 2.795, 20.128], [6.691, 4.062, 19.659], [4.88, 7.86, 20.015], [1.413, 2.412, 22.259], [8.416, 2.414, 22.257], [3.163, 10.321, 23.355], [8.419, 3.78, 23.734], [8.356, 5.335, 19.644], [8.771, 0.604, 14.859], [3.163, 5.074, 23.36], [6.667, 1.296, 21.965], [8.814, 8.103, 16.354], [4.915, 6.222, 23.786], [8.417, 9.028, 23.726], [4.778, 6.615, 18.308], [3.163, 9.073, 21.768], [3.9, 9.003, 15.003], [4.612, 6.756, 16.12], [1.491, 6.549, 18.784], [3.125, 3.975, 19.642], [4.882, 1.196, 16.408], [4.586, 5.792, 13.39], [7.42, 2.966, 14.818], [2.853, 1.2, 14.884], [6.377, 9.518, 15.471], [9.893, 6.0, 14.97], [9.077, 4.495, 11.478], [8.93, 8.108, 13.633], [5.715, 7.86, 15.014], [2.577, 8.153, 16.022], [6.456, 5.501, 17.88], [3.151, 2.513, 16.328], [2.044, 6.586, 15.38], [8.695, 2.114, 12.584], [2.979, 8.137, 17.933], [1.584, 7.811, 20.107], [8.543, 6.006, 12.296], [4.456, 0.258, 14.89], [10.366, 3.323, 17.939], [0.601, 0.662, 15.424]]}, "structure_after_r2SCAN": {"cell_angstrom": [10.5, 10.5, 29.0], "elements": "O Si Si Si O O O Si O O O O O O O Si O O Si Si O O Si O O Si O O Si O Si O Si O Si O O O Si O O O O O Si Si O O O Si O O O O Si O O Si O O O O O Si O Si O Si Si Si O O O O O Hf O Hf O O Hf Hf Hf Hf Hf O O O Hf O O O O Hf O Hf O O O O O O O O O O O O O Hf O Hf Hf O Hf Hf O O O O Hf Hf O O O Hf O O Hf O Hf Hf Hf O O O Hf O O O O Hf O O O Ti Yb O O O O O O Ti O Ti Ti O Ti O O O O O Ti O Yb", "tags": "11101010011010101100010010001110100001111110111101101010100001010011101011112111111121212122222122121222122212212221111121112221112222112212212111111111111111111111111", "positions_angstrom": [[7.23, 6.45, 14.992], [6.933, 9.619, 10.437], [2.225, 7.301, 11.295], [6.634, 8.382, 7.472], [2.929, 0.255, 11.986], [3.826, 2.789, 8.787], [8.041, 0.312, 10.614], [9.465, 2.589, 8.24], [0.504, 2.255, 7.776], [10.06, 2.705, 14.883], [1.651, 6.888, 9.835], [0.215, 10.23, 7.734], [7.541, 8.477, 11.386], [9.564, 5.928, 6.053], [5.445, 10.112, 10.871], [0.152, 10.073, 6.098], [2.037, 3.827, 15.969], [7.341, 3.926, 11.04], [8.408, 1.641, 5.803], [4.251, 2.934, 7.247], [5.741, 6.997, 7.474], [3.815, 7.463, 11.371], [5.97, 5.375, 7.395], [7.142, 5.053, 6.331], [6.143, 6.322, 11.128], [5.689, 0.572, 6.065], [8.088, 7.968, 6.929], [10.138, 7.206, 8.363], [1.497, 10.347, 11.338], [2.613, 3.959, 13.429], [6.183, 4.858, 10.43], [8.391, 1.663, 7.438], [3.727, 3.213, 10.338], [6.766, 9.087, 8.914], [2.854, 0.858, 6.111], [1.548, 0.157, 5.439], [4.211, 0.313, 5.395], [1.445, 0.56, 9.891], [0.032, 6.732, 9.807], [8.556, 4.732, 16.667], [4.629, 4.494, 10.652], [1.557, 8.758, 11.607], [2.239, 3.626, 10.834], [4.683, 4.481, 6.948], [8.793, 7.023, 14.862], [5.071, 6.876, 12.216], [5.746, 8.062, 13.098], [9.475, 2.289, 9.917], [3.076, 2.492, 6.186], [8.689, 2.078, 14.199], [9.959, 5.248, 10.106], [6.43, 4.784, 8.831], [9.878, 7.709, 10.931], [9.149, 4.119, 7.843], [8.701, 7.586, 12.04], [2.651, 0.53, 7.721], [1.748, 6.044, 12.207], [9.586, 7.378, 6.83], [9.504, 0.503, 5.405], [8.792, 3.213, 5.404], [6.974, 1.133, 5.214], [4.485, 2.041, 11.119], [6.045, 9.573, 6.559], [4.519, 0.596, 11.776], [5.433, 1.809, 7.102], [8.686, 4.574, 6.35], [0.035, 0.443, 11.867], [9.212, 1.243, 11.207], [1.69, 4.384, 12.2], [1.196, 0.878, 8.355], [0.14, 3.938, 12.363], [10.424, 8.464, 5.932], [3.039, 5.493, 18.033], [5.221, 0.644, 13.236], [1.232, 2.502, 19.926], [8.263, 6.556, 17.996], [10.212, 1.17, 21.791], [6.722, 4.123, 16.113], [7.126, -0.029, 18.078], [3.68, 2.409, 17.97], [5.409, 1.332, 18.243], [3.433, 5.103, 14.843], [0.524, 1.25, 18.439], [6.588, 8.965, 19.421], [6.712, 4.95, 23.179], [6.662, 2.861, 17.695], [4.963, 8.902, 23.544], [4.679, 3.755, 15.694], [4.963, 7.534, 22.074], [1.662, 1.38, 16.878], [3.208, 3.699, 21.594], [6.712, 6.417, 21.785], [10.215, 3.699, 21.597], [10.211, 4.948, 23.182], [3.21, 1.17, 21.788], [8.113, 9.898, 16.399], [4.959, 3.652, 23.544], [1.464, 8.898, 23.545], [8.263, 7.835, 19.632], [10.211, 6.418, 21.789], [4.813, 10.208, 19.255], [1.464, 3.651, 23.556], [1.461, 0.841, 23.606], [8.462, 0.844, 23.605], [5.262, 2.434, 19.945], [8.458, 6.096, 23.603], [6.719, 3.697, 21.596], [4.963, 0.842, 23.598], [1.316, 5.087, 19.851], [4.962, 2.283, 22.073], [6.719, 8.946, 21.59], [10.466, 4.388, 16.06], [1.461, 7.533, 22.071], [1.461, 6.095, 23.603], [8.462, 7.535, 22.071], [10.061, 4.028, 19.588], [6.503, 7.826, 17.791], [9.81, 0.22, 17.152], [5.005, 5.033, 19.624], [10.431, 6.058, 17.786], [10.212, 10.195, 23.177], [3.076, 9.153, 19.534], [1.198, 9.116, 15.596], [1.72, -0.078, 19.202], [3.214, 6.419, 21.789], [6.714, 10.198, 23.175], [10.214, 8.947, 21.59], [8.516, 2.662, 19.956], [6.738, 3.943, 19.501], [4.92, 7.746, 19.874], [1.461, 2.286, 22.08], [8.464, 2.287, 22.078], [3.211, 10.194, 23.175], [8.467, 3.653, 23.555], [8.408, 5.198, 19.499], [8.742, 0.53, 14.77], [3.211, 4.947, 23.18], [6.715, 1.169, 21.786], [8.833, 7.968, 16.273], [4.964, 6.095, 23.606], [8.465, 8.901, 23.547], [4.828, 6.492, 18.194], [3.211, 8.946, 21.588], [3.91, 8.829, 14.88], [4.662, 6.573, 16.049], [1.534, 6.412, 18.648], [3.159, 3.841, 19.476], [4.916, 1.035, 16.284], [4.618, 5.887, 13.418], [7.428, 2.921, 14.711], [2.868, 1.041, 14.759], [6.406, 9.335, 15.401], [9.916, 5.888, 14.853], [9.091, 4.454, 11.478], [8.951, 8.063, 13.592], [5.717, 7.704, 14.892], [2.553, 8.059, 15.92], [6.519, 5.394, 17.775], [3.184, 2.366, 16.191], [2.039, 6.444, 15.374], [8.726, 2.09, 12.535], [3.058, 8.044, 17.786], [1.645, 7.701, 19.944], [8.53, 5.979, 12.263], [4.478, 0.102, 14.786], [10.429, 3.206, 17.795], [0.612, 0.571, 15.281]]}, "run_times": ["melt and quench of 2 cells with the learned potential PET-MAD, 64 runs (167 atoms): 2,597 to 5,814 s each on 4 vCPUs (AMD EPYC, Intel Xeon).", "r²SCAN relaxation in VASP, 128 runs (167 atoms): 1,083 to 16,173 s each on 16 vCPUs (AMD EPYC, Intel Xeon).", "HSE06 single point in VASP, 4 runs (167 atoms): 1,856 to 2,210 s each on 16 vCPUs (AMD EPYC, Intel Xeon)."]}